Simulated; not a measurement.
{"formula": "Sc2Hf2N3", "space_group": "C2/m", "property": "orbital make-up of the electronic states", "method": {"name": "r²SCAN, with Löwdin's projections of the states", "program": "our DFT code", "known_error": "In our tests on 61 crystals, our DFT code and VASP agreed within 0.05 eV on a centre and 1 point on a share nine times in ten, but another choice of orbitals often changes a share by 10 to 60% of itself, and typically moves a centre by 0.1 eV, or by 0.3 for an early metal's d and 0.7 for a metal's p."}, "notes": ["Our DFT code projects the states on free atoms' orbitals, made orthogonal by Löwdin's method, and our own script averages over energy, so counts and shares are approximate.", "A shell's centre is the mean energy of the middle 80% of its filled states, over all its element's atoms, and its marks are the means around their 10% and 90% points. Its count includes its share of the bonds, so a formally empty shell has one too.", "What a shell has below the lowest energy that is counted, as in the 2s bands of N, O and F, is left out, so its count can be short.", "Energies are from the Fermi level, and states are counted down to −12 eV. A shell may have gaps between its marks, so its centre is a mean and needn't be a level. Weight in a distant band can pull a mark far out, and the centre too.", "Densities of states are of both spins, and are converged to about 5%, except beside narrow peaks and in dips. Those at the Fermi level are averaged over about 0.1 eV, so beside a steep edge they take in its tail.", "The rest of the states lies in shells that aren't named, such as most elements' outer s, or in no orbital, as between the atoms. Most metals' empty p shells aren't projected on, so their neighbours' counts and shares take in part of that weight.", "The d shell of Sc is wide enough to take in part of the neighbours' states, so its weight in the filled states and at the Fermi level can be too high.", "These states are calculated without spin–orbit coupling, which would split Hf 5d."], "structure": {"cell": {"a": 10.658, "b": 3.199, "c": 5.526, "beta": 100.64}, "sites": [["Sc", "4i", 0.1354, 0, 0.3691], ["Hf", "4i", 0.3754, 0, 0.1148], ["N", "2a", 0, 0, 0], ["N", "4i", 0.2479, 0, 0.7549]], "relaxed_in": "r²SCAN", "starting_structure": "a calculated one from the Alexandria database"}, "values": {"filled_shells": {"Sc 3d": {"electrons_per_atom": 1.7, "centre_eV": -2.77, "lower_mark_eV": -5.9, "upper_mark_eV": -0.4}, "Hf 5d": {"electrons_per_atom": 2.5, "centre_eV": -3.71, "lower_mark_eV": -6.5, "upper_mark_eV": -0.5}, "N 2p": {"electrons_per_atom": 4.1, "centre_eV": -5.09, "lower_mark_eV": -6.6, "upper_mark_eV": -3.9}}, "states_at_the_fermi_level_per_eV_per_atom": 0.28, "mean_states_per_eV_per_atom_in_ranges_from_the_fermi_level": {"−1.5 to 0 eV": 0.31, "−0.3 to 0 eV": 0.31, "0 to 0.3 eV": 0.29, "0 to 1.5 eV": 0.39}, "shares_at_the_fermi_level_percent": {"Sc 3d": 48, "Hf 5d": 40, "N 2p": 7, "the rest": 5}, "states_at_the_fermi_level_per_eV_per_atom_of_its_element": {"Sc 3d": 0.46, "Hf 5d": 0.39, "N 2p": 0.044}}, "ground_state": {"method": "r²SCAN", "program": "our DFT code", "energy_above_hull_meV_per_atom": 71, "magnetic_order": "none"}, "notes_on_the_results": {"notes": ["Within 1.5 eV of the Fermi level the density of states, per eV and atom and averaged over about 0.1 eV, is highest (0.60) at the upper end of that range. Within 1.5 eV of the Fermi level it is lowest (0.27) at +0.05 eV."]}, "run_times": {"this_property": ["Our DFT code, r²SCAN single point with density of states (7 atoms, 1,008 k-points, 5,292-point k-mesh for the density of states): 31 s on 16 vCPUs (AMD EPYC)."]}}